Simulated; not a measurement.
{"material": "amorphous SiO₂/largely crystalline HfO₂ with an oxide layer of 75% Lu and 25% Ga", "family": "dipole layers between amorphous silica and largely crystalline hafnia", "design": {"dopant": "Ga", "codopant": "Lu", "share": 75}, "added_cations_1e14_per_cm2": {"Ga": 1.81, "Lu": 5.44}, "method": "Learned potentials made this structure. NEP89 quenched the two films, and PET-MAD relaxed them, and then, with every mass set to 25 u, melted the middle of the stack at 5000 K, held it at 3200 K for 4.5 ps, cooled it to 1400 K in 9 ps and then to 100 K, and relaxed it. r²SCAN at 500 eV (PAW, Γ point, dipole correction) then relaxed it for up to 12 steps, towards 0.12 eV/Å. Atoms tagged 0 stayed where the potentials put them, and those tagged 2 moved as one body. The undoped stacks' and crystalline oxides' values were calculated beforehand in the DFT code, with the same PAW files. A threshold shift is the vacuum step of a blank, which is the same stack with a layer of HfO₂, less this stack's.", "check_against_measurements": "This method missed its check: for six elements, differences between mean shifts were 0.32 V off, where 0.25 was allowed and predicting no change gives 0.44. That supports a large change's direction, and not its size. The other quantities are unchecked. No measured shift was compared for Ga. No measured shift was compared for Lu.", "limits": "There is no silicon channel, gate metal or fixed charge, and the layer was put at the interface by hand. The potentials have no explicit long-range electrostatics. PET-MAD's energies favour large dipoles more than r²SCAN's do, so it probably exaggerates differences between layers. The slab's free faces can set its gap. The melt's height is fixed by an assumed volume for each oxide, which the added thickness mostly repeats.", "note": "This is one small glass. Its step scatters from glass to glass by 0.6 to 1.2 V, depending on the layer, so only the mean of many is a prediction. A state's shares are as the DFT code divides it among the atoms, and another division would give other shares.", "zero_of_the_shifts": "The blank only adds HfO₂ to HfO₂, which should shift nothing, yet its vacuum step lies 0.26 ± 0.05 V from that of the stack with no layer, for an unknown cause. So the zero of these shifts is unsure by about that much, and those from the blank were mostly more negative than the measured ones. This layer's mean shift is negative from the blank and positive from the stack with no layer, so the calculation doesn't show which way it moves a threshold.", "threshold_shift_of_all_cells_V": {"mean": -0.138, "standard_error": 0.07, "cells": 128, "mean_from_the_stack_with_no_layer": 0.127}, "r2SCAN": {"vacuum_step_hafnia_less_silica_eV": -1.272, "slab_gap_eV": 4.208, "highest_filled_state_shares": {"Si": 0.0, "O": 0.93, "Hf": 0.03, "Lu": 0.03, "Ga": 0.01}, "lowest_empty_state_shares": {"Si": 0.0, "O": 0.38, "Hf": 0.61, "Lu": 0.01, "Ga": 0.0}, "threshold_shift_V": -0.344, "largest_force_left_eV_per_angstrom": 0.718, "dopants": {"Ga": {"effective_coordination_number": 3.9, "oxygen_bond_angstrom": 1.84, "share_of_its_oxygens_on_Si": 0.75, "share_of_its_oxygens_on_Hf": 0.12}, "Lu": {"effective_coordination_number": 4.79, "oxygen_bond_angstrom": 2.191, "share_of_its_oxygens_on_Si": 0.52, "share_of_its_oxygens_on_Hf": 0.52}}, "Si_O_Si_bridges": 38, "oxygens_on_one_Si": 20, "O_O_bonds": 0}, "structure_from_the_learned_potentials": {"cell_angstrom": [10.5, 10.5, 29.0], "elements": "Si O Si O O O O O O Si O O O O Si Si O Si O Si O O O O Si O Si Si O O Si O O Si Si Si O O O Si O Si O O O Si Si Si Si O O O O O O O O O O O Si Si O O Si O O Si O O O O Hf O O O O O O O O O O O Hf Hf Hf O Hf O O O O O Hf Hf O O Hf O Hf O O O Hf O O O O Hf Hf O O Hf O O O O Hf Hf O O Hf Hf O O Hf O O Hf O O O Hf Hf O O O Hf O Hf O Hf O O Lu O O Lu O O O O O Ga O O O Lu O Lu Ga Lu Lu", "tags": "11101010110010101110000110000110000010011010110111100110111000100001110011112122211211121222111221212222121122212221211121121112211112211221222211111111111111111111", "positions_angstrom": [[10.053, 0.633, 11.966], [10.376, 1.008, 10.394], [3.736, 9.287, 10.976], [9.895, 1.526, 6.209], [6.821, 4.77, 12.86], [2.95, 8.216, 5.487], [3.711, 0.416, 10.866], [3.954, 6.67, 8.912], [7.346, 3.146, 20.071], [6.306, 0.1, 16.217], [7.539, 0.433, 5.441], [5.524, 9.154, 5.412], [2.365, 8.685, 10.322], [8.316, 4.594, 7.853], [4.348, 2.517, 13.76], [4.426, 3.384, 8.735], [0.373, 4.492, 15.733], [6.992, 5.266, 8.7], [7.404, 9.52, 16.749], [0.412, 2.685, 6.752], [1.203, 8.597, 7.398], [1.874, 0.763, 8.377], [1.94, 2.366, 6.336], [7.368, 5.226, 10.277], [7.334, 5.842, 11.785], [10.326, 4.081, 6.187], [7.068, 9.426, 5.882], [8.041, 10.284, 8.482], [0.317, 2.795, 8.381], [6.415, 6.851, 8.455], [10.154, 5.956, 15.804], [9.375, 7.399, 7.433], [2.1, 6.208, 6.982], [9.219, 7.242, 5.815], [4.06, 9.236, 6.142], [2.875, 1.327, 7.187], [0.392, 4.223, 12.846], [3.12, 4.274, 8.407], [8.546, 5.795, 5.49], [3.394, 1.987, 11.012], [3.209, 2.474, 12.56], [1.636, 7.568, 6.209], [6.989, 9.603, 13.064], [5.764, 4.244, 8.382], [5.624, 1.725, 13.26], [5.95, 4.9, 14.253], [8.265, 1.59, 6.318], [5.05, 7.818, 8.73], [1.271, 7.503, 10.48], [4.524, 2.899, 10.284], [7.691, 9.994, 9.989], [0.289, 7.352, 5.282], [3.415, 0.221, 6.143], [8.831, 6.475, 12.078], [3.743, 8.864, 12.534], [9.588, 9.929, 8.146], [6.449, 7.2, 11.914], [5.677, 6.437, 14.654], [8.755, 1.414, 12.561], [7.849, 1.303, 7.896], [10.303, 8.498, 8.196], [2.657, 5.803, 8.456], [1.602, 6.135, 9.651], [7.112, 9.356, 7.514], [8.732, 4.411, 6.309], [4.313, 8.902, 7.693], [8.168, 8.371, 5.281], [0.949, 1.693, 9.389], [0.216, 1.883, 15.665], [10.401, 8.045, 9.754], [4.19, 2.051, 7.832], [7.878, 3.098, 5.816], [9.676, 9.652, 19.596], [9.465, 4.453, 18.371], [0.825, 5.561, 20.09], [10.475, 6.761, 17.221], [0.827, 4.224, 23.718], [6.806, 5.803, 17.8], [4.329, 4.224, 23.718], [0.828, 9.473, 23.719], [9.58, 1.814, 21.709], [4.44, 5.595, 20.027], [0.824, 0.272, 20.139], [7.828, 9.472, 23.718], [9.333, 0.505, 16.126], [6.242, 4.828, 19.521], [3.349, 0.35, 16.339], [4.33, 9.472, 23.718], [2.596, 5.456, 19.185], [6.079, 9.79, 21.899], [6.077, 1.816, 21.709], [9.58, 9.789, 21.898], [9.882, 9.602, 14.98], [2.766, 9.99, 18.242], [6.934, 7.818, 17.759], [2.578, 8.322, 23.289], [4.325, 7.032, 23.656], [5.466, 0.841, 17.421], [9.58, 3.073, 23.291], [6.704, 3.917, 15.299], [4.329, 5.657, 22.188], [7.831, 4.223, 23.719], [7.831, 7.031, 23.659], [4.33, 1.782, 23.665], [9.689, 6.383, 19.252], [2.578, 4.541, 21.9], [4.312, 0.318, 20.085], [3.409, 1.855, 14.936], [9.58, 4.537, 21.896], [6.079, 3.072, 23.292], [9.58, 8.321, 23.29], [8.15, 0.62, 19.917], [0.829, 7.031, 23.663], [4.33, 0.41, 22.193], [2.573, 7.068, 21.705], [5.431, 8.349, 18.699], [0.83, 1.782, 23.664], [8.386, 8.097, 19.017], [7.762, 4.111, 16.901], [0.708, 3.198, 17.279], [2.581, 1.82, 21.71], [10.167, 10.131, 17.735], [9.174, 2.521, 19.628], [2.579, 3.074, 23.293], [2.725, 7.236, 18.411], [8.571, 5.704, 15.877], [2.468, 1.402, 19.4], [6.08, 4.54, 21.9], [6.08, 7.065, 21.707], [5.756, 1.783, 19.345], [7.906, 5.75, 20.132], [2.223, 4.43, 17.645], [0.723, 2.672, 19.304], [7.83, 0.407, 22.191], [0.828, 5.659, 22.189], [4.089, 2.76, 19.511], [2.275, 1.778, 17.409], [7.829, 1.781, 23.661], [0.83, 0.41, 22.192], [7.369, 0.999, 15.312], [7.831, 5.656, 22.189], [9.582, 7.065, 21.707], [6.079, 8.322, 23.288], [2.58, 9.793, 21.901], [0.394, 8.11, 19.426], [1.247, 8.527, 17.399], [1.038, 7.249, 12.06], [5.079, 9.886, 15.415], [3.675, 8.679, 19.697], [5.015, 8.698, 10.116], [1.987, 2.424, 10.378], [9.903, 9.514, 12.116], [2.158, 9.49, 15.574], [8.838, 2.238, 17.569], [7.213, 0.895, 13.363], [4.529, 4.103, 14.017], [6.155, 3.419, 18.04], [0.16, 6.845, 14.513], [5.436, 8.261, 13.6], [0.855, 0.852, 12.934], [8.064, 8.662, 11.499], [10.452, 5.921, 12.825], [0.886, 9.04, 13.696], [1.224, 2.723, 13.886]]}, "structure_after_r2SCAN": {"cell_angstrom": [10.5, 10.5, 29.0], "elements": "Si O Si O O O O O O Si O O O O Si Si O Si O Si O O O O Si O Si Si O O Si O O Si Si Si O O O Si O Si O O O Si Si Si Si O O O O O O O O O O O Si Si O O Si O O Si O O O O Hf O O O O O O O O O O O Hf Hf Hf O Hf O O O O O Hf Hf O O Hf O Hf O O O Hf O O O O Hf Hf O O Hf O O O O Hf Hf O O Hf Hf O O Hf O O Hf O O O Hf Hf O O O Hf O Hf O Hf O O Lu O O Lu O O O O O Ga O O O Lu O Lu Ga Lu Lu", "tags": "11101010110010101110000110000110000010011010110111100110111000100001110011112122211211121222111221212222121122212221211121121112211112211221222211111111111111111111", "positions_angstrom": [[10.292, 0.524, 11.94], [10.444, 0.992, 10.375], [3.837, 9.273, 10.976], [9.895, 1.526, 6.209], [7.111, 4.658, 12.811], [2.95, 8.216, 5.487], [3.836, 0.401, 10.91], [3.954, 6.67, 8.912], [7.865, 2.574, 19.908], [6.796, -0.336, 16.07], [7.539, 0.433, 5.441], [5.524, 9.154, 5.412], [2.418, 8.722, 10.356], [8.316, 4.594, 7.853], [4.691, 2.43, 13.746], [4.426, 3.384, 8.735], [0.812, 4.037, 15.503], [7.001, 5.248, 8.676], [7.973, 9.097, 16.413], [0.412, 2.685, 6.752], [1.203, 8.597, 7.398], [1.874, 0.763, 8.377], [1.94, 2.366, 6.336], [7.45, 5.159, 10.219], [7.549, 5.74, 11.721], [10.326, 4.081, 6.187], [7.068, 9.426, 5.882], [8.041, 10.284, 8.482], [0.317, 2.795, 8.381], [6.423, 6.83, 8.431], [10.632, 5.517, 15.678], [9.375, 7.399, 7.433], [2.1, 6.208, 6.982], [9.219, 7.242, 5.815], [4.06, 9.236, 6.142], [2.875, 1.327, 7.187], [0.594, 4.068, 12.599], [3.12, 4.274, 8.407], [8.546, 5.795, 5.49], [3.498, 1.974, 11.05], [3.44, 2.481, 12.619], [1.636, 7.568, 6.209], [7.17, 9.503, 12.918], [5.764, 4.244, 8.382], [5.956, 1.745, 13.066], [6.395, 4.727, 14.278], [8.265, 1.59, 6.318], [5.067, 7.8, 8.706], [1.334, 7.518, 10.454], [4.578, 2.906, 10.28], [7.74, 9.959, 9.995], [0.289, 7.352, 5.282], [3.415, 0.221, 6.143], [9.05, 6.36, 11.959], [3.885, 8.791, 12.533], [9.588, 9.929, 8.146], [6.654, 7.085, 11.873], [6.326, 6.297, 14.813], [9.089, 1.314, 12.69], [7.849, 1.303, 7.896], [10.303, 8.498, 8.196], [2.657, 5.803, 8.456], [1.604, 6.144, 9.63], [7.112, 9.356, 7.514], [8.732, 4.411, 6.309], [4.313, 8.902, 7.693], [8.168, 8.371, 5.281], [0.997, 1.716, 9.396], [0.59, 1.518, 15.583], [10.441, 8.048, 9.754], [4.19, 2.051, 7.832], [7.878, 3.098, 5.816], [10.073, 9.017, 19.329], [9.996, 3.848, 18.079], [1.287, 4.97, 19.872], [11.16, 6.194, 17.075], [1.298, 3.58, 23.507], [7.266, 5.142, 17.642], [4.799, 3.58, 23.507], [1.298, 8.829, 23.508], [10.05, 1.17, 21.498], [4.92, 5.079, 19.812], [1.224, -0.308, 19.911], [8.299, 8.828, 23.507], [9.746, 0.059, 15.999], [6.718, 4.25, 19.346], [3.846, -0.031, 16.182], [4.8, 8.828, 23.507], [3.07, 5.031, 18.998], [6.55, 9.146, 21.688], [6.547, 1.173, 21.498], [10.05, 9.145, 21.687], [10.377, 9.256, 14.789], [3.339, 9.477, 18.041], [7.579, 7.054, 16.944], [3.048, 7.678, 23.078], [4.796, 6.388, 23.445], [5.938, 0.278, 17.315], [10.05, 2.429, 23.08], [7.207, 3.622, 15.144], [4.8, 5.013, 21.977], [8.301, 3.579, 23.508], [8.302, 6.387, 23.448], [4.8, 1.139, 23.454], [10.157, 5.801, 19.0], [3.049, 3.898, 21.689], [4.882, -0.316, 19.886], [3.97, 1.564, 14.91], [10.05, 3.893, 21.685], [6.55, 2.428, 23.081], [10.05, 7.678, 23.079], [8.556, -0.028, 19.762], [1.299, 6.387, 23.452], [4.801, -0.234, 21.982], [3.043, 6.424, 21.494], [6.069, 7.686, 17.87], [1.3, 1.138, 23.453], [8.869, 7.428, 18.425], [8.223, 3.52, 16.777], [1.251, 2.756, 17.162], [3.051, 1.176, 21.5], [10.652, 9.609, 17.532], [9.652, 1.866, 19.461], [3.049, 2.43, 23.082], [3.247, 6.784, 18.2], [9.021, 5.408, 15.939], [2.934, 0.803, 19.256], [6.55, 3.896, 21.69], [6.55, 6.421, 21.496], [6.277, 1.196, 19.211], [8.411, 5.144, 19.923], [2.753, 3.973, 17.455], [1.202, 2.123, 19.135], [8.3, -0.237, 21.98], [1.299, 5.015, 21.978], [4.598, 2.144, 19.393], [2.748, 1.288, 17.296], [8.299, 1.137, 23.45], [1.301, -0.234, 21.981], [7.726, 0.737, 15.221], [8.302, 5.012, 21.978], [10.052, 6.421, 21.496], [6.549, 7.678, 23.078], [3.05, 9.15, 21.69], [0.812, 7.527, 19.239], [1.775, 8.073, 17.216], [1.209, 7.173, 12.019], [5.55, 9.515, 15.233], [4.594, 8.093, 19.231], [5.077, 8.66, 10.102], [2.073, 2.376, 10.418], [10.13, 9.417, 12.029], [2.638, 9.14, 15.387], [9.133, 1.576, 17.506], [7.46, 0.783, 13.303], [4.909, 4.012, 14.117], [6.647, 2.82, 17.875], [0.508, 6.453, 14.417], [5.699, 8.095, 13.523], [1.191, 0.69, 12.785], [8.312, 8.558, 11.395], [10.649, 5.772, 12.719], [1.392, 8.969, 13.459], [1.354, 2.638, 13.768]]}, "run_times": ["melt and quench of 2 cells with the learned potential PET-MAD, 64 runs (164 atoms): 2,304 to 6,166 s each on 4 vCPUs (AMD EPYC, Intel Xeon).", "r²SCAN relaxation, 128 runs (164 atoms): 111 to 1,505 s each on 16 vCPUs (AMD EPYC, Intel Xeon).", "HSE06 single point, 4 runs (164 atoms): 470 to 1,416 s each on 16 vCPUs (AMD EPYC, Intel Xeon)."]}